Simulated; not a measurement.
{"formula": "K3Pu2TiS6", "space_group": "C2/m", "property": "refractive index and optical absorption", "method": {"name": "r²SCAN by independent particles, moved to HSE06's gap, without excitons, local fields, phonons or spin–orbit coupling", "program": "dft", "known_error": "In our test on PbTe, whose gap spin–orbit coupling nearly closes, this method falsely made it a solar cell of 28% efficiency."}, "notes": ["Spin–orbit coupling, which is left out, splits a partly filled f shell, and may change the gap and this spectrum markedly.", "HSE06 can hold up moments and open a false gap in a compound that is really a metal, as many with one d electron or a mixed valence are.", "The onsets share the error of HSE06's gap. We have no test on such magnets, and in our tests on four magnetic dioxides of actinides HSE06 missed the measured gap by 0.3 eV on average.", "Coordinates of k are in the reciprocal axes of the conventional cell.", "The remaining notes are on the crystal's structure and ground state.", "A partly filled 5f shell has several states in r²SCAN, and a calculation can end in one that is up to 0.1 eV per atom above the lowest, with another gap and another ranking of the magnetic orders.", "r²SCAN puts the filled 5f levels of plutonium too high and the empty ones too low, so the real gap may be much wider than r²SCAN's.", "The ground state's two gaps alone don't show whether spin–orbit coupling has inverted the bands.", "With spin–orbit coupling a gap in r²SCAN is usually too narrow, unless the bands are inverted, so it needn't be nearer the real one than the gap without.", "r²SCAN can choose the wrong magnetic order, or give one to a crystal that really has none."], "caution": "Some of these results are doubtful; see the notes after them.", "structure": {"cell": {"a": 6.924, "b": 12.059, "c": 7.65, "beta": 107.89}, "sites": [["K", "2a", 0, 0, 0], ["K", "4g", 0, 0.3308, 0], ["Pu", "4h", 0, 0.1654, 0.5], ["Ti", "2d", 0, 0.5, 0.5], ["S", "4i", 0.2547, 0, 0.7], ["S", "8j", 0.2196, 0.3458, 0.6972]], "relaxed_in": "r²SCAN", "starting_structure": "a calculated one from the Alexandria database"}, "values": {"refractive_index_at_long_wavelengths": 2.35, "electronic_permittivity": 5.53, "refractive_index_at_589_nm": 3.01, "refractive_index_at_589_nm_by_polarisation": {"perpendicular to the ab plane": 2.21, "at 28° from a": 3.21, "at 28° from b": 3.46}, "birefringence_at_long_wavelengths": 0.401, "birefringence_at_589_nm": 1.253, "abbe_number": null, "onset_of_direct_absorption_at_1_per_μm_eV": 2.03, "onset_above_band_gap_eV": 0.37, "onset_of_direct_absorption_at_10_per_μm_eV": 2.27, "direct_absorption_at_589_nm_per_μm": 5.6, "efficiency_of_an_ideal_solar_cell_0.5_μm_thick_by_direct_absorption_percent": 17.6}, "ground_state": {"method": "r²SCAN", "program": "dft", "energy_above_hull_meV_per_atom": 39, "magnetic_order": "ferromagnetic", "kind_of_order_is_decided_in_this_method": false}, "notes_on_the_results": {"notes": ["Spin–orbit coupling takes much of r²SCAN's gap, so this spectrum, which lacks it, may be far from the real one.", "Every transition is moved up by 1.53 eV, which makes the least direct gap 1.95 eV, as in HSE06. The band gap in HSE06 is 1.67 eV, and without phonons nothing is absorbed between the two.", "The transition across r²SCAN's least direct gap, at the zone-boundary point k = (0.5, 0.5, −0.5), is forbidden or nearly so: its Kane energy 2|p|²/m is under 0.01 eV. The first transition at that point whose mean Kane energy is 1 eV or more lies 2.53 eV higher.", "Some polarisation reaches 1 per μm at 2.02 eV, and at 2.22 eV all of them do, a spread of 0.20 eV. The first polarisation lies at 8° from a and the last perpendicular to the ab plane, 87° apart.", "Up to 9 eV, the mean ε₂, smoothed by 0.1 eV, has peaks of 4.1 at 2.7 eV, 4.6 at 4.8 eV and 4.8 at 7.4 eV.", "Light of 589 nm lies above the direct gap, so the index there is the real part of a complex one, which we haven't tested and which can change fast with the wavelength. The mean index doesn't rise from 656 nm to 486, where it is 2.68 and 2.53, so it has no Abbe number.", "Sunlight (AM1.5G) offers 23.5 mA/cm² above the band gap of 1.67 eV, of which a film 500 nm thick on a mirror, with no reflection at its front, absorbs 14.1 by direct transitions. With only the radiative loss of a perfect absorber with that gap, a film's efficiency would be 17.6%. That is as uncertain as the absorption near the edge.", "The shift exceeds the gap that it corrects, so the strength of the absorption near the edge is uncertain. Where that absorption is strong, the index is uncertain too, even at long wavelengths. In a magnet one shift for all transitions is crude, and those within an ion's own shell, which colour many such crystals, are missing. Its magnetic order, with its orbitals, has less symmetry than the given structure, and so adds to any difference between polarisations. Domains, or warmth, would average that part out. With Pu, spin–orbit coupling could lower the edge by anything from almost nothing to about 1.2 eV, and no value from this spectrum is corrected for that. If p, d or f levels of Pu form a band edge, spin–orbit coupling mixes them, which can brighten a weak or forbidden transition, though not one that parity forbids, and can shrink the spread between polarisations. r²SCAN misplaces the f levels of Pu, so the transitions from or to them are unreliable.", "The remaining notes are on the crystal's structure and ground state.", "The ground state's moments on plutonium are the spins alone, without the orbital moments that spin–orbit coupling brings. The real moments on plutonium, and their order, may be quite different, or they may vanish.", "The magnetic order is undecided, since an order that lay near or below parallel spins in rougher runs has no final run on this structure.", "A distortion to a lower symmetry strains the crystal by up to 0.6% and shifts atoms by up to 0.05 Å, which is averaged out in the structure that is given."]}, "run_times": {"this_property": ["HSE06 single point with band energies, 2 runs (12 atoms, 3×3×3 k-mesh, bands at 7 k-points, spin-polarised): 7.1 to 16 min each on 16 vCPUs (Intel Xeon).", "PBEsol+U single point, 2 runs (12 atoms, 12 k-points, spin-polarised): 26 s to 4.3 min each on 4 vCPUs (Intel Xeon).", "PBEsol+U search for the lowest filling of the orbitals (12 atoms, 12 k-points, spin-polarised, light settings): 3.6 min on 4 vCPUs (Intel Xeon).", "r²SCAN single point with independent-particle optics, 2 runs (12 atoms, 160 k-points, spin-polarised): 4.1 min (1 k-point for the optics, 45 empty bands) and 27 min (85 empty bands, k·p interpolation between the k-points) on 16 vCPUs (Intel Xeon).", "Together these used 15 vCPU-hours."]}}